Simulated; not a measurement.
{"film": "amorphous Ga–Zn oxide (Ga:Zn = 1:5)", "defect": "one H in an oxygen vacancy", "method": "Plane-wave PAW DFT in VASP 6.6.1, with the potentials In_d, Ga_d_GW, Zn, O and H, at 450 eV, in a periodic amorphous cell of about 72 metal atoms, made self-consistent at the one k-point (¼, ¼, ¼). Each run begins with a rough one in PBEsol, which in a charged cell gives a BRMIX warning, as it starts from neutral atoms. Every run is a single point at a structure that r²SCAN relaxed in our DFT code, in a cell that a learned potential had quenched. A defect's structure is a minimum from a search about one site. It needn't be the lowest there, nor its charge the stable one. The cell has one defect for about 100 O, and a uniform background cancels any charge. Its O are matched to the perfect film's by the least movement, which also names any vacant site, and a distance from the defect is from the nearest of that site and its H. r²SCAN and LAK are meta-GGAs, and HSE06 is a screened hybrid. A hyperfine coupling, as ESR or ENDOR sees it, is between the cell's one unpaired electron and a nucleus, with the atoms at rest, scalar relativity and no spin–orbit coupling. It has an isotropic (Fermi contact) part and a dipolar one, and its principal values include both. The core's polarisation is included for O, and left out for the metals. The nuclear g-factors are 5.586 for ¹H, −0.758 for ¹⁷O, 1.231 for ¹¹⁵In, 1.344 for ⁶⁹Ga and 0.350 for ⁶⁷Zn, from PySCF's table. An atom's spin is that within its own sphere, so the atoms' spins add up to less than one, and H's small sphere holds only about 37% of a neutral H atom's. The spread is the share of the atoms over which the spin lies, by the participation ratio of their spins' sizes. The pattern's standard deviation is that in field of all the ESR lines together, resolved splittings included, from the couplings of all the cell's In, Ga and H, taken as those isotopes, over all directions, at a g of 2 and in a much greater field. It isn't one line's width, and where one nucleus gives most of it, ESR may see separate lines. In, Ga and Zn count as bonded to O within 2.65, 2.35 and 2.5 Å, and to H within 2.45, 2.2 and 2.25, and H to O within 1.3.", "film's_making": "The film is modelled by 7 cubic, periodic and stoichiometric cells of 150 atoms, with no surface and no hydrogen of their own. A learned potential cooled each from a melt, at 30 K/ps from 1,900 to 700 K, at no pressure. Most compositions were cooled more slowly, but those like this one then tend to crystallise. 1 more of this film's cells was dropped for beginning to crystallise. r²SCAN relaxed the cells to zero pressure, though a cube keeps a shear stress of about 1 GPa, and aged them: it put a vacancy (neutral, and +2) or a proton at each O, or a hydride beside each metal atom, relaxed, undid that and relaxed again, and kept any form that was over 0.04 eV lower with no O–O or metal–metal bond. A wider search can still find lower ones. A sputtered or ALD film isn't made so, and its structure may differ.", "known_errors": "Such a form is almost never the stable one, and many sites have none. Of about 2,100, 99% lay over the mean of the two neighbouring charges in HSE06, and a neutral H atom by 1.7 to 3.2 eV. In eight small radicals in r²SCAN, each element's largest principal values were on average within 3% of those of PySCF with all electrons. In another, whose spin lies in a p orbital of O, r²SCAN's isotropic part there was 50% too large, and HSE06's 4%. At a Zn with spin in its d shell, the core's term that is left out can exceed the isotropic coupling. In six defects' cells in r²SCAN, four k-points moved the largest isotropic coupling by at most 3%, though in three the gap closed, so a larger cell, which wasn't tried, might not hold the electron so. LAK's and HSE06's values are at r²SCAN's structure, and would differ at their own. No second code has repeated a film.", "lab_check": "Against the largest principal values at ten nuclei, of interstitial Zn in ZnSe, H in CaF₂, muonium in MgO and the radicals ZnH, GaO and InO, HSE06's median miss was 5%, with eight within 30%, which passes our bars of 15% and three quarters. r²SCAN's was 5%, and LAK's 6%. But the only Ga and In among them, in GaO and InO, were 46 and 68% too small in HSE06, 30 and 44% in r²SCAN, and 10 and 12% in LAK. We found no measured coupling of a vacancy, or in a film.", "series": "Hyperfine couplings: single H atoms in oxygen vacancies in amorphous Ga–Zn oxide (Ga:Zn = 1:5)", "cell": {"name": "cell 7, site 131", "atoms_with_no_defect": "Ga12 Zn60 O78", "side_Å": 12.29, "film's_density_g/cm³": 5.27}, "charge": "0", "hydrogen_is": "H on metal", "metals_about_the_vacant_site_in_the_perfect_film": "GaZn3", "atoms_within_4_Å_of_the_defect_or_described_below,_by_their_numbers_in_this_cell,_xyz_in_Å": "the vacant site: -0.74 0.41 0.25; H 149: 0.00 0.00 0.00; Ga 6: 0.23 1.73 0.30; Zn 51: -0.47 -1.51 -0.57; Zn 17: -2.45 1.37 0.24; O 77: 0.27 1.71 2.18; O 111: 2.02 1.48 -0.43; O 142: -1.51 -2.07 1.01; O 138: -1.25 -0.95 -2.25; Zn 63: -0.59 -1.29 2.41; O 97: 1.31 -1.30 2.25; O 102: -2.70 1.57 2.15; Ga 2: 2.04 -2.19 0.82; O 125: 0.94 -2.93 -0.49; Ga 4: -1.25 1.39 3.22; O 126: -3.88 0.09 -0.14; O 129: 0.59 1.46 -2.94; O 132: 0.66 3.62 -0.04; Zn 67: -3.52 -1.71 0.65; O 84: 3.36 -1.09 0.26; Ga 10: -0.79 0.40 -3.44; O 115: -3.23 2.72 -1.10; Ga 8: 3.58 0.77 0.24; O 148: -0.89 -0.31 3.95; Zn 35: -4.56 1.88 2.63", "electrons": "one more than O²⁻, OH⁻, H⁻ and H₂ need", "spin's_spread": {"r²SCAN": 0.054, "LAK": 0.054, "HSE06": 0.047}, "atom_with_the_most_spin_in_its_sphere": {"r²SCAN": "Ga 6", "LAK": "Ga 6", "HSE06": "Ga 6"}, "nuclei,_which_are_any_H_and_the_atoms_with_the_most_spin_or_contact_density": [{"nucleus": "¹H of atom 149", "neighbours_(and_how_many_O_each_metal_has)": "Zn at 1.68 Å (3 O), Ga at 1.77 Å (3 O); nearest O at 2.54 and 2.74 Å", "spin_in_s,_p_and_d": {"r²SCAN": "0.055 0.002 0.000", "LAK": "0.051 0.002 0.000", "HSE06": "0.053 0.002 0.000"}, "isotropic_coupling_MHz": {"r²SCAN": 219, "LAK": 201, "HSE06": 205}, "principal_values_MHz": {"r²SCAN": [214, 215, 229], "LAK": [195, 197, 211], "HSE06": [199, 201, 216]}}, {"nucleus": "⁶⁹Ga of atom 6", "neighbours": "O at 1.87, 1.95 and 1.97 Å; H at 1.77 Å; nearest metal Zn at 2.71 Å", "from_the_defect_Å": 1.63, "in_the_perfect_film": "O at 1.82, 1.83, 1.87 and 1.92 Å; nearest metal Ga at 2.78 Å", "moved_from_there_Å": 0.37, "spin_in_s,_p_and_d": {"r²SCAN": "0.061 0.070 0.013", "LAK": "0.062 0.070 0.013", "HSE06": "0.068 0.076 0.014"}, "isotropic_coupling_MHz": {"r²SCAN": 1190, "LAK": 1202, "HSE06": 1297}, "principal_values_MHz": {"r²SCAN": [1136, 1142, 1293], "LAK": [1142, 1151, 1313], "HSE06": [1239, 1245, 1406]}}, {"nucleus": "⁶⁷Zn of atom 17", "neighbours": "O at 1.93, 1.96 and 2.06 Å; nearest metal Ga at 2.71 Å", "from_the_defect_Å": 1.96, "in_the_perfect_film": "O at 1.92, 1.96, 1.96 and 2.06 Å; nearest metal Ga at 3.03 Å", "moved_from_there_Å": 0.2, "spin_in_s,_p_and_d": {"r²SCAN": "0.065 0.053 0.006", "LAK": "0.068 0.056 0.004", "HSE06": "0.067 0.054 0.006"}, "isotropic_coupling_MHz": {"r²SCAN": 297, "LAK": 298, "HSE06": 295}, "principal_values_MHz": {"r²SCAN": [286, 289, 316], "LAK": [286, 289, 318], "HSE06": [284, 286, 315]}}, {"nucleus": "⁶⁷Zn of atom 51", "neighbours": "O at 1.93, 1.98 and 2.00 Å; H at 1.68 Å; nearest metal Ga at 2.95 Å", "from_the_defect_Å": 1.68, "in_the_perfect_film": "O at 1.92, 2.00, 2.02 and 2.02 Å; nearest metal Zn at 2.78 Å", "moved_from_there_Å": 0.14, "spin_in_s,_p_and_d": {"r²SCAN": "0.018 0.027 0.012", "LAK": "0.018 0.026 0.011", "HSE06": "0.019 0.027 0.010"}, "isotropic_coupling_MHz": {"r²SCAN": 83.4, "LAK": 77.4, "HSE06": 82.7}, "principal_values_MHz": {"r²SCAN": [76.7, 77.8, 95.5], "LAK": [71.0, 72.0, 89.1], "HSE06": [76.5, 77.3, 94.2]}}, {"nucleus": "¹⁷O of atom 132", "neighbours_(and_how_many_O_each_metal_has)": "Ga at 1.85 Å (4 O), Ga at 1.89 Å (4 O), Ga at 1.97 Å (3 O)", "from_the_defect_Å": 3.5, "in_the_perfect_film": "Ga at 1.87 Å (4 O), Ga at 1.90 Å (4 O), Ga at 1.92 Å (4 O)", "moved_from_there_Å": 0.1, "spin_in_s,_p_and_d": {"r²SCAN": "0.006 0.034 0.000", "LAK": "0.006 0.038 0.000", "HSE06": "0.006 0.033 0.000"}, "isotropic_coupling_MHz": {"r²SCAN": -54.5, "LAK": -57.0, "HSE06": -53.8}, "principal_values_MHz": {"r²SCAN": [-47.6, -47.7, -68.2], "LAK": [-49.9, -50.0, -71.1], "HSE06": [-46.8, -47.0, -67.5]}}, {"nucleus": "¹⁷O of atom 115", "neighbours_(and_how_many_O_each_metal_has)": "Ga at 1.88 Å (4 O), Ga at 1.89 Å (4 O), Zn at 2.06 Å (3 O), Zn at 2.31 Å (4 O)", "from_the_defect_Å": 3.66, "in_the_perfect_film": "Ga at 1.86 Å (4 O), Ga at 1.87 Å (4 O), Zn at 2.06 Å (4 O)", "moved_from_there_Å": 0.17, "spin_in_s,_p_and_d": {"r²SCAN": "0.005 0.030 0.000", "LAK": "0.005 0.035 0.000", "HSE06": "0.005 0.027 0.000"}, "isotropic_coupling_MHz": {"r²SCAN": -48.6, "LAK": -49.7, "HSE06": -45.7}, "principal_values_MHz": {"r²SCAN": [-42.5, -42.7, -60.6], "LAK": [-43.2, -43.5, -62.5], "HSE06": [-40.0, -40.2, -56.9]}}, {"nucleus": "⁶⁷Zn of atom 35", "neighbours": "O at 1.94, 1.95, 1.98 and 2.02 Å; nearest metal Zn at 2.90 Å", "from_the_defect_Å": 4.73, "in_the_perfect_film": "O at 1.94, 1.96, 2.00 and 2.00 Å; nearest metal Zn at 2.93 Å", "moved_from_there_Å": 0.02, "spin_in_s,_p_and_d": {"r²SCAN": "0.002 0.002 0.001", "LAK": "0.002 0.002 0.001", "HSE06": "0.002 0.001 0.001"}, "isotropic_coupling_MHz": {"r²SCAN": 8.8, "LAK": 7.8, "HSE06": 7.3}, "principal_values_MHz": {"r²SCAN": [8.2, 8.4, 9.7], "LAK": [7.2, 7.3, 8.7], "HSE06": [6.8, 7.0, 8.1]}}], "ESR_pattern's_standard_deviation_mT": {"whole": {"r²SCAN": 47.8, "LAK": 48.3, "HSE06": 52.0}, "without_the_nucleus_that_adds_most": {"r²SCAN": 4.2, "LAK": 3.8, "HSE06": 3.8}}, "run_times": ["r²SCAN single point with spin, and hyperfine couplings, in VASP (150 atoms): 1,040 s on 16 vCPUs (AMD EPYC).", "LAK single point with spin, and hyperfine couplings, in VASP (150 atoms): 1,636 s on 16 vCPUs (AMD EPYC).", "HSE06 single point with spin, and hyperfine couplings, in VASP (150 atoms): 3,248 s on 32 vCPUs (AMD EPYC)."]}